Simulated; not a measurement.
{"formula": "Ti3IBr7", "space_group": "P1", "property": "magnetic ordering temperature, exchange couplings and magnons", "method": {"name": "r²SCAN+U+rVV10 (U = 1.4 eV on Ti) fit to collinear orders' energies, with a classical Monte Carlo", "program": "The DFT code and UppASD 6.0.2", "known_error": "On oxides and fluorides with a U it was mostly too low, and came within a quarter of the measured ordering temperature for 7 of 9 in our first test but only 1 of 11 in a second, where it gave 0.1 to 2 times the measured one, and it was far too high for a ferromagnetic iodide."}, "notes": ["These values belong to the calculated collinear order, which may well not be the real one, and another order would have others.", "The couplings are from the energies of collinear orders, with the relaxed crystal held. 35 runs were made, in cells of up to 44 atoms. The k-meshes have 16 to 32 points.", "The Curie–Weiss temperature is much rougher than an ordering temperature, and can have the wrong sign where couplings compete.", "With a U the couplings and magnons may still be too strong. Classical spins order too low, which can hide that in the temperature.", "An element's sites are numbered as they come in the structure.", "The values leave out spin–orbit coupling.", "The remaining notes are on the crystal's structure and ground state.", "In our tests on five chlorides and bromides, the gap in r²SCAN with a U was up to 1.5 eV too narrow.", "r²SCAN+U+rVV10 can choose the wrong magnetic order, or give one to a crystal that really has none.", "With a U, an order of the d orbitals can distort a crystal far more than it really does."], "caution": "Some of these results are doubtful; see the notes after them.", "structure": {"cell": {"a": 6.37, "b": 7.565, "c": 7.566, "alpha": 60.66, "beta": 89.86, "gamma": 89.91}, "sites": [["Ti", "1a", 0, 0, 0], ["Ti", "1a", 0.0013, 0.5002, 0.4882], ["Ti", "1a", 0.9984, 0.493, 0.0067], ["I", "1a", 0.2818, 0.3306, 0.8269], ["Br", "1a", 0.2281, 0.829, 0.8475], ["Br", "1a", 0.2297, 0.8277, 0.3262], ["Br", "1a", 0.2354, 0.3372, 0.3348], ["Br", "1a", 0.7486, 0.6702, 0.1673], ["Br", "1a", 0.7686, 0.1572, 0.1627], ["Br", "1a", 0.7769, 0.1675, 0.6671], ["Br", "1a", 0.7771, 0.6522, 0.6638]], "relaxed_in": "r²SCAN+U+rVV10 (U = 1.4 eV on Ti)", "starting_structure": "a calculated one from the Alexandria database"}, "values": {"neel_temperature_K": null}, "ground_state": {"method": "r²SCAN+U+rVV10", "program": "dft", "energy_above_hull_meV_per_atom": 14, "magnetic_order": "antiferromagnetic"}, "notes_on_the_results": {"notes": ["The fit is too poor for any of the figures below to be given as a value. Such a misfit comes from couplings of more than two spins, from orbitals that are filled differently in different orders, or from longer couplings than could be fitted.", "They are fitted to E = −Σ J e·e over pairs of unit vectors, so a positive J favours parallel spins. There are 7 couplings, out to 6.4 Å, which take in those of longer bonds. Of the couplings, 1 is too small to tell from none, and taken as none. The fit has no separate term for 2 bonds within that reach, the shortest at 6.37 Å, so their couplings are either missing or taken in by others. The fit misses the energies by 1.8 meV per spin, where those energies span 29 meV per spin. The spins are Ti2 1.0, Ti3 2.0 and Ti1 1.0 μB, by the orders' net moments.", "The chief couplings in meV, each with the first atom's number of such neighbours and how their spins lie: Ti2–Ti3 +15.0 (1 at 3.67 Å, parallel), +4.8 (1 at 3.90 Å, opposed); Ti3–Ti1 +13.7 (1 at 3.76 Å, parallel), +5.2 (1 at 3.81 Å, opposed); Ti2–Ti1 −5.2 (1 at 3.78 Å, opposed), −2.3 (1 at 3.87 Å, opposed).", "All of one atom's couplings add up to: Ti2 +17.8, Ti3 +18.8, Ti1 +16.1 meV. In such a sum each counts as positive where it favours this order. In the model, parallel spins lie 1.6 meV per spin below this order, with the structure held.", "Cooled in UppASD, the model ends in a spiral or canted state, 1.9 meV per spin below this order. That gain is 17.8% of the cooled state's energy. In that state the Ti3–Ti1 pairs at 3.81 Å that are opposed in this order have a mean cosine of +0.11, and the Ti2–Ti3 pairs at 3.90 Å that are opposed in this order have a mean cosine of +0.97. The gain is under twice what the fit misses its own energies by, so it doesn't show which state is really lower.", "In a classical Monte Carlo (UppASD) the cooled state orders at 3.7 K, against 92 K in mean field. That state isn't the collinear order that was calculated. In one direction its order has next to no stiffness, since its layers or chains are hardly coupled or since couplings cancel, and a lone layer or chain of such spins never quite orders. So the Monte Carlo's figure is only an estimate: the temperature at which the order spreads across the finite sample that was simulated, or across one of its layers. Whether and where the real crystal orders would depend on its anisotropy and on quantum fluctuations, which are left out. The Curie–Weiss temperature is +90 K for these classical spins.", "With the same couplings, quantum spins that all had one S would have mean-field and Curie–Weiss temperatures (S + 1)/S times as large as these classical ones. But the model's moments differ in size, and if the real spins do too, no such factor holds.", "The remaining notes are on the crystal's structure and ground state.", "The crystal's relaxation began in space group P3m1 with 11 atoms in the primitive cell, and didn't keep that symmetry.", "Against the structure on which the magnetic orders were first compared, the lowest one's relaxation strains the crystal by up to 1.2% and shifts atoms by up to 0.13 Å."]}, "run_times": {"this_property": ["r²SCAN+U+rVV10 single point, 35 runs (spin-polarised): from 29 s to 2.7 min (both of those: 44 atoms, 18 k-points) on 16 vCPUs, summing to 50 min.", "UppASD, classical Heisenberg Monte Carlo temperature scan with the model's ground state (6 spins and 12 couplings per cell, supercells of some thousands of spins): 68 s on 16 vCPUs (AMD EPYC).", "Together these used 14 vCPU-hours."]}}